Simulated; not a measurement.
{"material": "amorphous SiO₂/largely crystalline HfO₂ with an oxide layer of 50% Ga and 50% Sc, at 3.6×10¹⁴ cations/cm²", "family": "thinner and thicker dipole layers between amorphous silica and largely crystalline hafnia", "design": {"dopant": "Sc", "codopant": "Ga", "share": 50, "cations": 4}, "added_cations_1e14_per_cm2": {"Ga": 1.81, "Sc": 1.81}, "method": "Learned potentials made this structure. NEP89 quenched the two films, and PET-MAD relaxed them, and then, with every mass set to 25 u, melted the middle of the stack at 5000 K, held it at 3200 K for 4.5 ps, cooled it to 1400 K in 9 ps and then to 100 K, and relaxed it. r²SCAN at 500 eV (PAW, Γ point, dipole correction) then relaxed it for up to 12 steps, towards 0.12 eV/Å. Atoms tagged 0 stayed where the potentials put them, and those tagged 2 moved as one body. The undoped stacks' and crystalline oxides' values were calculated beforehand in the DFT code, with the same PAW files. A threshold shift is the vacuum step of a blank, which is the same stack with a layer of HfO₂, less this stack's. The blank's layer has as many cations as this one. What HSE06 adds to the blank is taken from a blank with eight. No cell was tested for whether bonds still join the silica to the hafnia.", "check_against_measurements": "At this dose the method failed its check. With La, Al and Y, mean shifts from the blank were 0.165 V off, where predicting no shift gives 0.166, though the three came out in the measured order. From the stack with no layer, which wasn't the check's zero, they were 0.05 V off. The measured values were interpolated or scaled from other doses, and the other elements and quantities are unchecked at this one. No measured shift was compared for Ga. Measured with Sc alone, in other stacks: −0.05 V for a whole film of its oxide, with fixed charge taken out (Adachi et al., ECS Transactions 11(4), 157, 2007).", "limits": "There is no silicon channel, gate metal or fixed charge, and the layer was put at the interface by hand. The potentials have no explicit long-range electrostatics. PET-MAD's energies favour large dipoles more than r²SCAN's do, so it probably exaggerates differences between layers. The slab's free faces can set its gap. The melt's height is fixed by an assumed volume for each oxide, which the added thickness mostly repeats.", "note": "This is one small glass. Its step scatters from glass to glass by 0.6 to 1.2 V, depending on the layer, so only the mean of many is a prediction. A state's shares are as the DFT code divides it among the atoms, and another division would give other shares.", "zero_of_the_shifts": "The blank only adds HfO₂ to HfO₂, which should shift nothing, yet its vacuum step lies 0.21 ± 0.05 V from that of the stack with no layer, for an unknown cause. So the zero of these shifts is unsure by about that much, and those from the blank were mostly more negative than the measured ones. This layer's mean shift is negative from the blank and positive from the stack with no layer, so the calculation doesn't show which way it moves a threshold.", "threshold_shift_of_all_cells_V": {"mean": -0.055, "standard_error": 0.077, "cells": 127, "mean_from_the_stack_with_no_layer": 0.153}, "r2SCAN": {"vacuum_step_hafnia_less_silica_eV": -0.717, "slab_gap_eV": 4.434, "highest_filled_state_shares": {"O": 0.96, "Si": 0.0, "Hf": 0.04, "Ga": 0.0, "Sc": 0.0}, "lowest_empty_state_shares": {"O": 0.57, "Si": 0.12, "Hf": 0.11, "Ga": 0.11, "Sc": 0.09}, "threshold_shift_V": -1.168, "largest_force_left_eV_per_angstrom": 0.106, "dopants": {"Ga": {"effective_coordination_number": 3.97, "oxygen_bond_angstrom": 1.847, "share_of_its_oxygens_on_Si": 0.5, "share_of_its_oxygens_on_Hf": 0.88}, "Sc": {"effective_coordination_number": 4.63, "oxygen_bond_angstrom": 2.052, "share_of_its_oxygens_on_Si": 0.78, "share_of_its_oxygens_on_Hf": 0.33}}, "Si_O_Si_bridges": 41, "oxygens_on_one_Si": 14, "O_O_bonds": 0}, "structure_from_the_learned_potentials": {"cell_angstrom": [10.5, 10.5, 28.0], "elements": "O O Si O Si Si Si O O O O Si O O O O O O O Si O Si O Si O Si Si O O Si O Si O O O O O Si O O Si O Si Si O O Si O O O O Si Si O O O Si O Si O O O O O O O O Si O Si Si O Hf O O Hf O Hf O O Hf O Hf O O O O O Hf Hf O O Hf O O O O Hf O O Hf O O O O O O O Hf Hf O O O O Hf O Hf O Hf Hf O O Hf Hf Hf O O Hf O O Hf O Hf O O O O Hf O Hf O O O O Ga O O O O Sc O Ga O Sc", "tags": "0111000110110110100101010110110110111100010001011111101100011000100111012211111112222121122112112121121111221221212222211222112122222111221121211111111111", "positions_angstrom": [[1.367, 3.552, 9.109], [2.05, 3.355, 11.726], [6.78, 5.011, 9.64], [2.264, 4.856, 13.862], [2.68, 0.043, 7.314], [1.785, 3.06, 7.613], [7.221, 2.867, 5.998], [4.731, 9.914, 12.671], [6.735, 0.724, 16.037], [1.906, 1.447, 7.546], [8.382, 1.757, 10.096], [4.042, 8.488, 12.357], [5.672, 4.278, 8.701], [0.259, 9.222, 17.008], [4.991, 7.197, 12.677], [3.459, 10.0, 8.66], [3.092, 2.402, 13.963], [0.466, 3.497, 6.688], [2.461, 7.602, 8.639], [2.75, 1.546, 15.329], [6.526, 1.433, 5.596], [9.898, 8.498, 15.837], [8.234, 2.994, 7.35], [7.77, 0.256, 10.29], [9.153, 5.465, 6.62], [5.478, 5.737, 12.17], [8.569, 2.97, 11.18], [6.089, 9.77, 6.83], [9.047, 10.032, 10.931], [6.033, 0.355, 12.835], [8.081, 5.749, 8.938], [0.146, 10.083, 10.752], [0.795, 1.148, 10.644], [5.876, 3.805, 6.211], [2.066, 0.058, 15.382], [0.543, 6.533, 12.432], [5.814, 5.922, 10.588], [1.024, 2.788, 10.546], [10.291, 7.312, 7.933], [7.688, 7.738, 7.408], [4.943, 3.433, 7.521], [7.476, 4.018, 10.679], [8.811, 6.591, 7.741], [9.366, 3.856, 6.468], [3.839, 0.305, 6.166], [3.679, 8.426, 10.785], [5.399, 0.698, 6.563], [4.446, 4.464, 12.477], [8.775, 7.611, 12.948], [6.884, 5.528, 12.933], [2.814, 8.313, 13.363], [10.416, 7.924, 12.902], [8.009, 6.382, 13.736], [5.242, 8.067, 8.62], [10.142, 3.573, 10.983], [0.331, 3.598, 14.666], [3.756, 8.474, 9.192], [8.5, 3.417, 5.078], [6.584, 8.789, 7.998], [5.785, 1.809, 13.522], [1.867, 6.687, 15.918], [1.533, 9.385, 7.017], [3.312, 3.668, 7.311], [7.314, 9.8, 9.047], [4.482, 6.788, 15.689], [0.505, 9.265, 9.41], [5.182, 1.82, 7.753], [7.914, 0.115, 15.073], [8.592, 2.851, 12.764], [3.064, 3.752, 13.006], [1.046, 8.33, 8.196], [0.526, 9.186, 12.051], [8.445, 9.61, 21.388], [4.947, 0.545, 22.915], [1.52, 3.79, 19.317], [1.52, 0.282, 17.543], [1.376, 9.51, 19.278], [4.811, 5.478, 17.113], [8.388, 9.13, 19.248], [4.958, 9.33, 19.265], [10.234, 3.13, 18.745], [10.192, 5.478, 21.106], [1.441, 4.359, 21.392], [3.195, 0.222, 21.103], [3.193, 5.469, 21.097], [9.628, 7.137, 16.662], [10.195, 0.227, 21.095], [4.21, 1.319, 16.023], [1.54, 4.754, 15.92], [6.695, 6.945, 22.488], [1.443, 0.544, 22.916], [4.596, 6.767, 18.644], [2.851, 8.359, 15.317], [1.44, 2.986, 22.866], [3.087, 4.443, 17.197], [5.623, 3.608, 16.438], [4.94, 2.987, 22.87], [8.668, 5.485, 17.273], [3.193, 2.943, 20.91], [6.379, 8.686, 17.228], [6.677, 3.168, 18.278], [8.442, 5.798, 22.922], [8.503, 9.244, 15.678], [3.205, 1.04, 18.438], [1.344, 6.926, 18.859], [5.974, 1.408, 18.366], [10.194, 8.201, 20.909], [6.694, 8.199, 20.905], [6.842, 7.746, 18.903], [10.195, 6.948, 22.494], [4.944, 5.796, 22.911], [7.309, 6.882, 15.108], [10.195, 2.951, 20.908], [8.687, 6.653, 18.957], [3.195, 6.942, 22.484], [3.194, 8.195, 20.901], [10.196, 1.694, 22.49], [6.696, 0.226, 21.098], [6.695, 1.692, 22.493], [3.231, 2.98, 18.697], [10.471, 1.316, 18.226], [8.445, 0.544, 22.916], [1.444, 9.609, 21.387], [3.194, 1.692, 22.494], [10.207, 8.082, 18.783], [4.958, 4.012, 19.09], [8.444, 8.239, 22.861], [3.013, 7.953, 18.906], [4.943, 8.237, 22.859], [8.446, 2.986, 22.863], [4.944, 4.354, 21.391], [6.695, 5.474, 21.1], [8.444, 4.361, 21.393], [9.084, 1.162, 14.927], [8.163, 3.521, 16.705], [6.726, 5.782, 17.733], [1.446, 8.238, 22.86], [4.946, 9.608, 21.387], [8.431, 3.982, 19.182], [5.052, 10.331, 17.433], [1.446, 5.797, 22.917], [1.884, 2.312, 16.499], [6.689, 2.947, 20.912], [0.028, 4.575, 17.298], [5.952, 7.992, 15.523], [0.258, 8.356, 14.477], [6.544, 0.467, 11.3], [9.12, 5.29, 14.184], [4.727, 9.316, 15.368], [0.256, 4.695, 12.947], [7.174, 10.09, 13.708], [5.693, 2.123, 15.313], [3.1, 9.164, 17.301], [8.956, 3.084, 14.759]]}, "structure_after_r2SCAN": {"cell_angstrom": [10.5, 10.5, 28.0], "elements": "O O Si O Si Si Si O O O O Si O O O O O O O Si O Si O Si O Si Si O O Si O Si O O O O O Si O O Si O Si Si O O Si O O O O Si Si O O O Si O Si O O O O O O O O Si O Si Si O Hf O O Hf O Hf O O Hf O Hf O O O O O Hf Hf O O Hf O O O O Hf O O Hf O O O O O O O Hf Hf O O O O Hf O Hf O Hf Hf O O Hf Hf Hf O O Hf O O Hf O Hf O O O O Hf O Hf O O O O Ga O O O O Sc O Ga O Sc", "tags": "0111000110110110100101010110110110111100010001011111101100011000100111012211111112222121122112112121121111221221212222211222112122222111221121211111111111", "positions_angstrom": [[1.367, 3.552, 9.109], [2.1, 3.322, 11.676], [6.803, 4.984, 9.635], [2.35, 4.781, 13.806], [2.68, 0.043, 7.314], [1.785, 3.06, 7.613], [7.221, 2.867, 5.998], [4.836, 9.886, 12.572], [6.827, 0.535, 15.883], [1.906, 1.447, 7.546], [8.47, 1.754, 9.948], [4.108, 8.477, 12.326], [5.672, 4.278, 8.701], [0.17, 9.123, 16.935], [5.029, 7.163, 12.659], [3.459, 10.0, 8.66], [3.17, 2.309, 13.872], [0.466, 3.497, 6.688], [2.461, 7.602, 8.639], [2.818, 1.436, 15.237], [6.526, 1.433, 5.596], [9.931, 8.366, 15.717], [8.234, 2.994, 7.35], [7.798, 0.292, 10.228], [9.153, 5.465, 6.62], [5.511, 5.708, 12.145], [8.59, 2.894, 11.121], [6.089, 9.77, 6.83], [9.039, 10.054, 10.924], [6.11, 0.367, 12.721], [8.081, 5.749, 8.938], [0.137, 10.076, 10.748], [0.814, 1.128, 10.634], [5.876, 3.805, 6.211], [2.044, 0.004, 15.321], [0.6, 6.491, 12.325], [5.857, 5.911, 10.573], [1.042, 2.757, 10.533], [10.291, 7.312, 7.933], [7.688, 7.738, 7.408], [4.943, 3.433, 7.521], [7.512, 3.975, 10.649], [8.811, 6.591, 7.741], [9.366, 3.856, 6.468], [3.839, 0.305, 6.166], [3.706, 8.394, 10.769], [5.399, 0.698, 6.563], [4.505, 4.415, 12.411], [8.829, 7.488, 12.972], [6.917, 5.477, 12.898], [2.85, 8.332, 13.283], [10.473, 7.86, 12.852], [8.111, 6.205, 13.694], [5.242, 8.067, 8.62], [10.166, 3.531, 11.013], [0.439, 3.411, 14.505], [3.756, 8.474, 9.192], [8.5, 3.417, 5.078], [6.584, 8.789, 7.998], [5.83, 1.774, 13.464], [1.957, 6.506, 15.804], [1.533, 9.385, 7.017], [3.312, 3.668, 7.311], [7.314, 9.8, 9.047], [4.59, 6.573, 15.553], [0.505, 9.265, 9.41], [5.182, 1.82, 7.753], [8.001, -0.054, 14.914], [8.531, 2.586, 12.668], [3.146, 3.674, 12.955], [1.046, 8.33, 8.196], [0.51, 9.161, 12.024], [8.439, 9.35, 21.26], [4.941, 0.285, 22.787], [1.508, 3.62, 19.188], [1.538, 0.093, 17.436], [1.412, 9.306, 19.136], [4.81, 5.286, 17.024], [8.402, 8.858, 19.144], [4.913, 9.15, 19.135], [10.227, 2.995, 18.618], [10.186, 5.217, 20.978], [1.434, 4.098, 21.264], [3.189, -0.038, 20.975], [3.187, 5.209, 20.969], [9.764, 6.958, 16.464], [10.189, -0.033, 20.967], [4.277, 1.062, 15.859], [1.554, 4.569, 15.873], [6.688, 6.685, 22.36], [1.436, 0.284, 22.788], [4.645, 6.596, 18.537], [2.986, 8.119, 15.228], [1.434, 2.726, 22.738], [3.055, 4.406, 17.218], [5.537, 3.413, 16.374], [4.933, 2.727, 22.742], [8.586, 5.356, 16.855], [3.186, 2.683, 20.782], [6.45, 8.448, 17.169], [6.68, 3.003, 18.175], [8.436, 5.537, 22.794], [8.475, 8.988, 15.445], [3.229, 0.855, 18.289], [1.373, 6.733, 18.724], [6.024, 1.214, 18.19], [10.187, 7.94, 20.781], [6.687, 7.938, 20.777], [6.877, 7.438, 18.807], [10.188, 6.687, 22.366], [4.938, 5.536, 22.783], [7.449, 6.523, 15.175], [10.189, 2.691, 20.78], [8.711, 6.408, 18.656], [3.188, 6.682, 22.356], [3.188, 7.935, 20.773], [10.189, 1.434, 22.362], [6.689, -0.034, 20.97], [6.689, 1.432, 22.365], [3.213, 2.797, 18.565], [10.539, 1.222, 18.033], [8.439, 0.284, 22.788], [1.438, 9.349, 21.259], [3.188, 1.432, 22.366], [10.211, 7.837, 18.634], [4.945, 3.787, 18.996], [8.437, 7.979, 22.733], [3.031, 7.768, 18.773], [4.937, 7.977, 22.731], [8.44, 2.726, 22.735], [4.937, 4.094, 21.263], [6.689, 5.213, 20.972], [8.438, 4.101, 21.265], [9.247, 0.918, 14.868], [8.109, 3.374, 16.428], [6.73, 5.466, 17.673], [1.44, 7.977, 22.732], [4.939, 9.348, 21.259], [8.405, 3.682, 19.078], [5.1, 10.131, 17.328], [1.44, 5.536, 22.789], [2.068, 2.324, 16.405], [6.683, 2.687, 20.784], [-0.054, 4.415, 17.117], [6.084, 7.752, 15.487], [0.359, 8.276, 14.404], [6.548, 0.602, 11.178], [9.219, 5.091, 14.058], [4.875, 9.076, 15.241], [0.424, 4.64, 12.868], [7.311, 10.086, 13.48], [5.764, 1.954, 15.262], [3.127, 8.971, 17.135], [9.074, 2.832, 14.613]]}, "run_times": ["melt and quench of 2 cells with the learned potential PET-MAD, 64 runs (154 atoms): 1,962 to 5,348 s each on 4 vCPUs (AMD EPYC, Intel Xeon).", "r²SCAN relaxation, 128 runs (154 atoms): 89 to 797 s each on 16 vCPUs (AMD EPYC, Intel Xeon).", "HSE06 single point, 4 runs (154 atoms): 390 to 873 s each on 16 vCPUs (AMD EPYC, Intel Xeon)."]}